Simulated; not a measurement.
{"formula": "Rb4ThMo4O16", "space_group": "C2/c", "property": "point defect", "of": {"defect": "Rb vacancy", "site": ["Rb", "8f", 0.2253, 0.2523, 0.6494]}, "method": {"name": "r²SCAN supercell at one k-point, searched from several starting structures in PBEsol, corrected for its size, and set against HSE06's band edges", "program": "VASP 6.6.1, with our DFT code for the band edges and the permittivity, and pydefect 0.10.1 for the correction", "known_error": "This sort of defect wasn't checked systematically, but donors' levels deeper than 0.1 eV were 0.4 eV from measured ones on average, and anion vacancies' 0.6 eV, and localised holes were up to 0.8 eV too deep; formation energies were 0.5 eV off for Schottky and Frenkel pairs, nearly all in halides, and a like calculation of neutral oxygen vacancies was 0.8 eV off."}, "notes": ["Charges from +1 to −1 were calculated, in a supercell of 100 atoms whose images lie 12.8 Å apart. There, at one mean-value k-point, away from Γ, VASP relaxed nine defect structures with PBEsol, and then, with r²SCAN, the best at each charge that the defect held. A relaxation stops, often at its first step in the second functional, once it is predicted to gain under 4 meV more in the first or 8 meV in the second, and that gain is counted. One that runs out of steps may have up to 50 meV left. The size correction (after Kumagai and Oba) uses a static permittivity of 7.3 to 10.3 by axis. Of two sites it is on the one that is lowest at a charge of −1, by 0.04 eV in PBEsol. Its other charges were started only there, and on another site its levels may differ.", "Only the nearest neighbours are listed, so longer bonds may be left out. In such a compound of Mo, HSE06's gap may be too wide as well as too narrow, and the levels' depths err with it. The edges' error also passes into the formation energies of charged states, and of those with a shallow or localised carrier.", "The remaining notes are on the crystal's structure and ground state.", "In a wide-gap oxide of Ti, V, Nb, Ta, Mo or W, the gap in r²SCAN is typically 0 to 15% below the measured edge of absorption, by our tests."], "caution": "Some of these results are doubtful; see the notes after them.", "structure": {"cell": {"a": 26.921, "b": 6.39, "c": 11.408, "beta": 114.05}, "sites": [["Rb", "8f", 0.1106, 0.2483, 0.2058], ["Rb", "8f", 0.2253, 0.2523, 0.6494], ["Th", "4e", 0, 0.7475, 0.25], ["Mo", "8f", 0.0509, 0.2453, 0.474], ["Mo", "8f", 0.1637, 0.2176, 0.9182], ["O", "8f", 0.0027, 0.0535, 0.381], ["O", "8f", 0.0318, 0.362, 0.5919], ["O", "8f", 0.0554, 0.4408, 0.3678], ["O", "8f", 0.0911, 0.1583, 0.8393], ["O", "8f", 0.114, 0.1328, 0.5546], ["O", "8f", 0.1806, 0.4221, 0.8389], ["O", "8f", 0.1834, 0.2852, 0.0804], ["O", "8f", 0.1976, 0.01, 0.4051]], "relaxed_in": "r²SCAN", "starting_structure": "a measured one from the Crystallography Open Database"}, "values": {"host_band_gap_eV": 5.15, "stable_charges": [1, 0, -1], "transition_levels": [{"charges": "+1/0", "above_valence_band_eV": null, "below_conduction_band_eV": null}, {"charges": "0/-1", "above_valence_band_eV": 1.41, "below_conduction_band_eV": 3.74, "kind": "hole localised at the defect"}], "formation_energy_with_fermi_level_at_valence_band_top_eV": {"+1": 1.48, "0": 2.02, "-1": 3.43}, "formation_energy_with_fermi_level_in_mid_gap_eV": 0.86, "growth_for_these_energies": {"favours_the_defect": "most", "chemical_potentials_from_elements_at_0_K_eV": {"Rb": -3.28}, "in_equilibrium_with": ["O₂ gas at 1000 K and 1 bar", "solid Rb₂ThMo₃O₁₂ from the Materials Project", "solid Rb₂Mo₃O₁₀ from the Materials Project"]}, "opposite_growth": {"chemical_potentials_from_elements_at_0_K_eV": {"Rb": -2.35}, "in_equilibrium_with": ["solid Rb₈ThMo₆O₂₄ from the Materials Project", "solid MoO₂ from the Materials Project", "solid ThO₂ from the Materials Project"], "adds_to_formation_energy_eV": 0.93}, "unpaired_electrons": {"+1": 0, "0": 1, "-1": 0}, "capture_of_a_carrier": {"charge_before": 0, "captures": "electron", "zero_phonon_line_eV": 3.74, "relaxation_energy_eV": 1.78, "mean_phonon_energy_meV": 51, "huang_rhys_factor": null, "classical_barrier_to_nonradiative_capture_eV": 0.54, "emission_peak_if_radiative_eV": 1.96, "emission_width_at_300_K_eV": 0.82}}, "ground_state": {"method": "r²SCAN", "program": "our DFT code", "energy_above_hull_meV_per_atom": 0, "magnetic_order": "none"}, "notes_on_the_results": {"notes": ["Aligned by the mean electrostatic potential, HSE06's valence-band top lies 0.71 eV below r²SCAN's, and its conduction-band bottom 0.37 eV above r²SCAN's, whose gap is 4.06 eV with the supercell's settings. These values leave out spin–orbit coupling, which hardly changes the ground state's gap. Unless it is said below, a deep level stays put while those edges move, so its depth changes by that edge's shift.", "The level (+1/0) isn't settled, since if the localised hole comes out too deep, it comes out too near the valence band. The crossing (+1/−1) doesn't depend on that, and lies 0.98 eV above the valence-band top. At the level (0/−1) the hole is localised on a pair of O that were 2.85 Å apart. Its energy is taken from the orbital that it empties, in the distorted cell with that orbital filled, since r²SCAN would spread it out, and moves with the valence-band top from r²SCAN to HSE06.", "At a charge of −1, its 7 nearest O (at first 2.84 to 3.26 Å away) move about 0.1 Å outwards. At a charge of +1, one O atom nearby moves 2.1 Å towards the site, and then has 1 O at 1.49 Å, while one other O atom moves 2.0 Å towards the site. At a charge of 0 the defect has the localised hole. It is shared by two O, which close from 2.85 to 2.50 Å and hold 62% and 31% of its orbital.", "At a charge of 0 the defect can capture an electron from the conduction-band bottom, which frees 3.74 eV. The atoms then move, by 10.6 amu^½ Å in mass-weighted distance, and give 1.78 eV to phonons, so the emission peaks at 1.96 eV. Of that relaxation, 0.36 eV is the correction for the cell's size, mostly for the ions' polarisation beyond it. The motion and its forces are only those within the cell. By the forces that set off that motion, the phonons' mean energy is 51 meV, and so the Huang–Rhys factor is 35. That makes the band 0.71 eV wide at half its height in the cold, and 0.82 eV at 300 K. The two states' parabolas cross 0.54 eV up, which is the classical barrier to capture without light. Any error in HSE06's gap passes into these energies. Stiff modes rule the phonons' mean energy, and far softer ones the atoms' motion, so that Huang–Rhys factor can't be trusted. The electron is taken from its band's edge, though by this method it first traps itself in this crystal, by 1.05 eV, which would lower the zero-phonon line by as much. In our tests in GaN, this method's emission peaks were 0.15 to 0.9 eV too low.", "By this method a hole also traps itself in the perfect crystal, by 0.89 eV, so no more than the rest of its depth binds it to the defect.", "These numbers aren't settled, and are only for information. Counted from the valence-band top, the runs put the level (+1/0) at 0.55 eV.", "O₂ is taken as no richer than at 1000 K and 1 bar, and all else is at 0 K. With the Fermi level less than 1.71 eV below the conduction-band bottom its energy is below zero, so it would form until it had pushed the Fermi level back."]}, "run_times": {"this_property": ["Our DFT code, r²SCAN single point (50 atoms, 15 k-points): 12 s on 16 vCPUs (AMD EPYC).", "Our DFT code, HSE06 single point with band energies (50 atoms, 9 k-points, bands at 4 k-points): 6.1 min on 32 vCPUs (AMD EPYC).", "Our DFT code, r²SCAN single point with band energies (50 atoms, 36 k-points, bands at 4 k-points): 22 s on 16 vCPUs (AMD EPYC).", "Our DFT code, r²SCAN DFPT Γ-point phonons, permittivity and Born charges with their ground state (50 atoms, 15 k-points, further k-points of its own for the field's response): 4.4 min on 16 vCPUs (AMD EPYC).", "pydefect, finite-size charge corrections, 16 runs: 2 to 4 s each on 4 vCPUs, summing to 40 s.", "Its runs, timed or not, include those on the perfect crystal, and any on an element, but not those behind its hull of competing phases."]}}